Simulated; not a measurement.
{"formula": "As2Se2Cl", "space_group": "P-1", "property": "band gap", "method": {"name": "HSE06, without phonons or spin–orbit coupling, but for the values that name the coupling", "program": "dft", "known_error": "In our tests on 150 semiconductors to which it gave 1 to 4 eV, HSE06 missed the measured gap by 0.3 eV on average, and was up to about 1 eV too narrow in ionic ones."}, "notes": ["HSE06's band edges were sought on its k-mesh, at points where the ground state's bands lie at or near their edges, and where its own levels pointed to a narrower gap. So a place that symmetry doesn't fix is usually taken from those bands, and is only rough.", "Coordinates of k are in the reciprocal axes of the conventional cell."], "structure": {"cell": {"a": 5.543, "b": 6.893, "c": 7.946, "alpha": 79.08, "beta": 78.55, "gamma": 84.08}, "sites": [["As", "2i", 0.0483, 0.1728, 0.4229], ["As", "2i", 0.204, 0.3132, 0.9302], ["Se", "2i", 0.1644, 0.0307, 0.1665], ["Se", "2i", 0.2207, 0.5692, 0.0947], ["Cl", "2i", 0.3473, 0.7275, 0.5801]], "relaxed_in": "r²SCAN+rVV10", "starting_structure": "a calculated one from the Alexandria database"}, "values": {"band_gap_eV": 2.18, "gap_type": "indirect", "valence_top_at": "near k = (0.45, 0.44, 0.49)", "conduction_bottom_at": "zone-boundary point k = (0.5, 0, 0)", "least_direct_gap_eV": 2.26, "least_direct_gap_at": "zone-boundary point k = (0.5, 0, 0)", "band_gap_with_spin_orbit_eV": 2.17}, "ground_state": {"method": "r²SCAN+rVV10", "program": "dft", "energy_above_hull_meV_per_atom": 63, "band_gap_eV": 1.67, "magnetic_order": "none"}, "notes_on_the_results": {"notes": ["The gap with spin–orbit coupling is HSE06's, less the 0.01 eV that the coupling takes from the gap in r²SCAN on this structure."]}, "run_times": {"this_property": ["HSE06 single point with band energies (10 atoms, 36 k-points, bands at 10 k-points): 13 s on 16 vCPUs (AMD EPYC).", "r²SCAN single point (10 atoms, 36 k-points): 10 s on 4 vCPUs (Intel Xeon).", "r²SCAN single point (10 atoms, 144 k-points): 7 s on 16 vCPUs (Intel Xeon).", "r²SCAN single point with band energies, 2 runs (10 atoms, 36 k-points): 9 s (bands at 60 k-points) and 11 s (bands at 129 k-points) on 16 vCPUs (Intel Xeon).", "r²SCAN single point with band energies (10 atoms, 36 k-points, bands at 30 k-points): 22 s on 4 vCPUs (Intel Xeon).", "r²SCAN+SOC single point with band energies (10 atoms, 36 k-points, with a search for the band edges over many further k-points): 20 s on 16 vCPUs (Intel Xeon).", "Together these used 18 vCPU-minutes.", "Of these, the runs added for a study of the band edges with spin–orbit coupling (methods run: r²SCAN, r²SCAN+SOC) used 15 vCPU-minutes.", "A calculation may also rest on runs that weren't added for it."]}}